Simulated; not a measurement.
{"formula": "LiCaAlF6", "space_group": "P-31c", "property": "the elastic constants, and the bulk, shear and Young's moduli", "method": {"name": "small strains, starting from the crystal as relaxed in r²SCAN", "program": "our DFT code", "run_in": "r²SCAN", "as_run": ["Our DFT code strained the relaxed crystal, in r²SCAN."], "in_general": "The cell is strained slightly along each independent direction, its atoms are relaxed, and the elastic constants are read from the stresses, in the ground state's own method and magnetic order. The moduli are Hill's means for a dense polycrystal at 0 K. They say how a perfect crystal gives at first, and nothing of when it yields or breaks. Our DFT code, VASP or ABINIT gives the forces and stresses, and our own scripts fit the constants to them. Outside our DFT code they also relax the atoms, and they correct VASP's stress for its cutoff."}, "notes": ["Our DFT code strained the relaxed crystal, in r²SCAN."], "values": {"bulk_modulus_in_GPa": 75, "shear_modulus_in_GPa": 39, "Young's_modulus_in_GPa": 100}, "structure": {"cell": {"a": 4.987, "c": 9.653}, "sites": [["Li", "2c", "1/3", "2/3", 0.25], ["Ca", "2b", 0, 0, 0], ["Al", "2d", "2/3", "1/3", 0.25], ["F", "12i", 0.0284, 0.3755, 0.6434]], "relaxed_in": "r²SCAN", "starting_structure": "a measured one from the Crystallography Open Database"}, "notes_on_the_results": {"notes": ["Elastic constants in GPa (atoms relaxed under strains of about 1%, x along a and y in the plane of a and b): C₁₁ = 124, C₁₂ = 45.9, C₁₃ = 54.8, C₃₃ = 112, C₄₄ = 53.7, C₁₅ = 19.9.", "A polycrystal, by Hill's mean: bulk modulus 74.7 GPa, shear modulus 39.0 GPa, Young's modulus 99.7 GPa, Poisson's ratio 0.28."]}, "run_times": {"this_calculation": ["Our DFT code, r²SCAN relaxation in a fixed cell for the elastic constants, 5 runs (18 atoms, 108 k-points): from 5 s (1 step) to 15 s (4 steps) on 16 vCPUs (AMD EPYC), summing to 49 s."]}}